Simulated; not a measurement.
{"formula": "Ga2I3", "space_group": "P2_1/c", "property": "orbital make-up of the electronic states", "method": {"name": "r²SCAN+rVV10, with Löwdin's projections of the states", "program": "our DFT code", "known_error": "In our tests on 61 crystals, our DFT code and VASP agreed within 0.05 eV on a centre and 1 point on a share nine times in ten, but another choice of orbitals often changes a share by 10 to 60% of itself, and typically moves a centre by 0.1 eV, or by 0.3 for an early metal's d and 0.7 for a metal's p."}, "notes": ["Our DFT code projects the states on free atoms' orbitals, made orthogonal by Löwdin's method, and our own script averages over energy, so counts and shares are approximate.", "A shell's centre is the mean energy of the middle 80% of its filled states, over all its element's atoms, and its marks are the means around their 10% and 90% points. Its count includes its share of the bonds, so a formally empty shell has one too.", "Energies are from the valence-band top, and states are counted down to −17 eV. A shell may have gaps between its marks, so its centre is a mean and needn't be a level. Weight in a distant band can pull a mark far out, and the centre too.", "The shares of the highest filled and the lowest empty state are means over any states that are degenerate with them. Those within 0.3 eV can differ, since a flatter band nearby can outweigh that state.", "The rest of the states lies in shells that aren't named, such as most elements' outer s, or in no orbital, as between the atoms.", "These states are calculated without spin–orbit coupling, which would split I 5p.", "The remaining notes are on the crystal's structure and ground state.", "The gap of a halide in r²SCAN+rVV10 is typically 25 to 35% too narrow, by our tests."], "values": {"filled_shells": {"Ga 4s": {"electrons_per_atom": 1.6, "centre_eV": -4.37, "lower_mark_eV": -8.3, "upper_mark_eV": -0.5}, "Ga 4p": {"electrons_per_atom": 1.4, "centre_eV": null, "lower_mark_eV": null, "upper_mark_eV": -1.1}, "I 5p": {"electrons_per_atom": 5.1, "centre_eV": -2.0, "lower_mark_eV": -4.2, "upper_mark_eV": -0.7}}, "shares_within_0.3_eV_of_the_valence_band_top_percent": {"I 5p": 68, "Ga 4s": 21, "Ga 4p": 9, "the rest": 2}, "shares_within_0.3_eV_of_the_conduction_band_bottom_percent": {"I 5p": 37, "Ga 4s": 35, "Ga 4p": 19, "the rest": 9}, "shares_of_the_highest_filled_state_percent": {"I 5p": 68, "Ga 4s": 20, "Ga 4p": 11, "the rest": 1}, "shares_of_the_lowest_empty_state_percent": {"I 5p": 33, "Ga 4s": 33, "Ga 4p": 23, "the rest": 11}}, "structure": {"cell": {"a": 7.605, "b": 8.495, "c": 13.577, "beta": 123.12}, "sites": [["Ga", "4e", 0.1254, 0.0987, 0.0593], ["Ga", "4e", 0.2511, 0.6277, 0.2939], ["I", "4e", 0.0604, 0.6629, 0.9146], ["I", "4e", 0.3134, 0.2026, 0.9575], ["I", "4e", 0.4145, 0.5132, 0.7639]], "relaxed_in": "r²SCAN+rVV10", "starting_structure": "a measured one from the Crystallography Open Database"}, "ground_state": {"method": "r²SCAN+rVV10", "program": "our DFT code", "energy_above_hull_meV_per_atom": 9, "magnetic_order": "none"}, "notes_on_the_results": {"notes": ["Part of Ga 4p lies far down, among the s bands, which pull its lower mark down to −12.3 eV, and can pull its centre too, which comes out at −4.16 eV, so neither is given as a value."]}, "run_times": {"this_property": ["Our DFT code, r²SCAN+rVV10 single point with density of states (20 atoms, 36 k-points, 280-point k-mesh for the density of states): 80 s on 16 vCPUs (AMD EPYC)."]}}